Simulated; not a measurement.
{"material": "amorphous SiO₂/largely crystalline HfO₂ with an oxide layer of Nd, at 3.6×10¹⁴ cations/cm²", "family": "thinner and thicker dipole layers between amorphous silica and largely crystalline hafnia", "design": {"dopant": "Nd", "codopant": null, "share": 50, "cations": 4}, "added_cations_1e14_per_cm2": {"Nd": 3.63}, "method": "Learned potentials made this structure. NEP89 quenched the two films, and PET-MAD relaxed them, and then, with every mass set to 25 u, melted the middle of the stack at 5000 K, held it at 3200 K for 4.5 ps, cooled it to 1400 K in 9 ps and then to 100 K, and relaxed it. r²SCAN in our DFT code at 500 eV (PAW, Γ point, dipole correction) then relaxed it for up to 12 steps, towards 0.12 eV/Å. Atoms tagged 0 stayed where the potentials put them, and those tagged 2 moved as one body. The undoped stacks' and crystalline oxides' values were calculated beforehand in our DFT code, with the same PAW files. A threshold shift is the vacuum step of a blank, which is the same stack with a layer of HfO₂, less this stack's. The learned potential is poor for open 4f shells, so it melted La in place of Nd, and only the DFT relaxation tells the two apart. There Nd is trivalent, with its 4f electrons held in the core, so their levels are left out of the gap. The blank's layer has as many cations as this one. What HSE06 adds to the blank is taken from a blank with eight. No cell was tested for whether bonds still join the silica to the hafnia.", "check_against_measurements": "At this dose the method failed its check. With La, Al and Y, mean shifts from the blank were 0.165 V off, where predicting no shift gives 0.166, though the three came out in the measured order. From the stack with no layer, which wasn't the check's zero, they were 0.05 V off. The measured values were interpolated or scaled from other doses, and the other elements and quantities are unchecked at this one. No measured shift was compared for Nd.", "limits": "There is no silicon channel, gate metal or fixed charge, and the layer was put at the interface by hand. The potentials have no explicit long-range electrostatics. PET-MAD's energies favour large dipoles more than r²SCAN's do, so it probably exaggerates differences between layers. The slab's free faces can set its gap. The melt's height is fixed by an assumed volume for each oxide, which the added thickness mostly repeats.", "note": "This is one small glass. Its step scatters from glass to glass by 0.6 to 1.2 V, depending on the layer, so only the mean of many is a prediction. A state's shares are as our DFT code divides it among the atoms, and another division would give other shares.", "caution": "Some of these results are doubtful; see the notes after them.", "zero_of_the_shifts": "The blank only adds HfO₂ to HfO₂, which should shift nothing, yet its vacuum step lies 0.21 ± 0.05 V from that of the stack with no layer, for an unknown cause. So the zero of these shifts is unsure by about that much, and those from the blank were mostly more negative than the measured ones.", "threshold_shift_of_all_cells_V": {"mean": -0.3, "standard_error": 0.073, "cells": 127, "mean_from_the_stack_with_no_layer": -0.086}, "r2SCAN": {"vacuum_step_hafnia_less_silica_eV": -0.469, "slab_gap_eV": 4.195, "highest_filled_state_shares": {"O": 0.95, "Si": 0.0, "Hf": 0.05, "Nd": 0.0}, "lowest_empty_state_shares": {"O": 0.56, "Si": 0.14, "Hf": 0.02, "Nd": 0.29}, "threshold_shift_V": -1.203, "largest_force_left_eV_per_angstrom": 0.108, "dopants": {"Nd": {"effective_coordination_number": 4.69, "oxygen_bond_angstrom": 2.33, "share_of_its_oxygens_on_Si": 0.38, "share_of_its_oxygens_on_Hf": 0.69}}, "Si_O_Si_bridges": 42, "oxygens_on_one_Si": 12, "O_O_bonds": 0}, "structure_from_the_learned_potentials": {"cell_angstrom": [10.5, 10.5, 28.0], "elements": "O Si O O O O O O O O O O O Si Si Si O O Si Si O O O O Si Si O Si Si O Si O Si O O O O Si O Si Si O O O Si O O O O O Si O O O O O O O Si O Si O Si O O Si Si Si Si O O O Hf O O Hf Hf O O O O O O O O O O O O Hf O O O Hf O Hf O O O O O O Hf O Hf O O Hf Hf Hf O O Hf O O O Hf Hf O O O O Hf O Hf Hf O Hf O Hf O Hf O O Hf Hf O O O Hf O O O Hf Nd O Nd O O Nd O Nd O O", "tags": "0110011100010000110011011111000110010011100000101001011000011110001100111112112222211121222111121121222111221121222211221121212211222112221112121111111111", "positions_angstrom": [[9.02, 7.674, 6.068], [9.845, 7.483, 11.257], [4.393, 10.404, 10.693], [6.569, 7.898, 8.678], [5.704, 0.952, 7.72], [4.858, 6.266, 15.237], [7.228, 7.442, 15.328], [2.9, 1.738, 9.563], [7.184, 9.766, 6.13], [5.627, 4.313, 5.502], [6.888, 3.154, 7.387], [1.786, 5.478, 10.475], [9.786, 10.264, 6.028], [10.114, 6.482, 6.406], [3.222, 9.884, 6.348], [6.782, 3.162, 5.758], [2.334, 6.666, 15.865], [9.964, 3.503, 14.311], [4.653, 4.762, 6.768], [9.652, 3.538, 6.043], [5.685, 6.072, 10.4], [3.242, 7.84, 10.658], [3.261, 10.345, 7.9], [5.527, 2.333, 9.838], [6.125, 5.439, 11.839], [2.017, 7.024, 9.95], [1.883, 9.975, 10.224], [0.962, 3.334, 13.623], [9.175, 4.836, 8.665], [6.327, 1.685, 5.268], [5.993, 0.391, 6.196], [7.737, 9.829, 10.563], [3.127, 9.408, 11.152], [0.166, 2.249, 5.901], [3.303, 5.57, 6.343], [0.641, 3.524, 12.015], [5.41, 5.811, 7.734], [2.508, 6.942, 6.76], [3.919, 2.145, 12.009], [4.182, 1.522, 10.545], [7.867, 8.656, 9.403], [2.224, 7.022, 8.353], [3.272, 8.268, 6.268], [9.987, 6.098, 7.998], [8.67, 9.215, 6.559], [1.891, 0.118, 5.727], [8.594, 7.453, 10.218], [4.352, 3.371, 7.604], [8.864, 0.688, 12.609], [10.084, 5.055, 5.596], [0.534, 0.724, 6.43], [9.866, 4.278, 10.012], [1.067, 7.062, 6.049], [2.852, 9.579, 12.692], [7.471, 4.592, 11.692], [8.748, 9.251, 8.18], [8.274, 3.358, 5.187], [9.363, 3.619, 7.626], [5.638, 2.512, 8.193], [4.929, 4.501, 12.436], [8.257, 9.756, 12.174], [6.289, 6.592, 12.995], [0.434, 4.85, 11.13], [4.597, 10.316, 5.628], [0.81, 0.624, 8.06], [6.348, 6.304, 8.934], [4.91, 2.982, 13.041], [6.351, 6.248, 14.576], [2.168, 0.381, 8.95], [7.698, 5.417, 8.929], [9.451, 8.636, 12.304], [0.639, 7.777, 10.346], [7.692, 7.487, 17.479], [4.312, 3.004, 14.544], [1.281, 1.81, 14.035], [2.005, 0.831, 22.381], [2.045, 9.958, 18.658], [9.281, 5.992, 17.266], [3.754, 7.23, 22.812], [3.754, 10.037, 22.753], [7.252, 10.039, 22.761], [7.255, 1.98, 22.811], [3.754, 4.788, 22.758], [7.344, 0.71, 18.463], [10.107, 0.764, 17.377], [7.078, 3.504, 19.097], [8.994, 4.834, 20.805], [6.346, 2.26, 12.947], [9.003, 7.556, 20.997], [9.003, 0.834, 22.383], [5.502, 10.082, 20.799], [7.11, 5.926, 18.524], [0.306, 9.079, 19.18], [5.696, 10.021, 18.605], [2.184, 1.312, 18.188], [2.004, 6.082, 22.385], [4.892, 0.693, 17.308], [7.231, 4.93, 14.885], [8.993, 10.083, 20.799], [2.06, 3.951, 16.754], [7.252, 4.79, 22.766], [5.503, 4.834, 20.804], [5.505, 0.832, 22.384], [3.79, 3.612, 19.229], [5.276, 4.971, 18.672], [3.817, 9.116, 19.108], [3.754, 1.978, 22.811], [0.255, 3.418, 21.285], [0.51, 7.895, 15.94], [1.981, 3.195, 18.505], [2.002, 4.83, 20.802], [7.461, 8.706, 19.108], [3.756, 8.668, 21.282], [2.005, 2.303, 20.993], [5.504, 7.555, 20.999], [2.001, 10.078, 20.798], [3.874, 7.744, 16.598], [8.78, 4.459, 18.584], [0.252, 10.038, 22.75], [0.255, 7.23, 22.811], [2.246, 9.003, 16.881], [10.125, 6.573, 14.834], [0.255, 8.667, 21.281], [4.233, 6.516, 18.102], [7.254, 3.423, 21.288], [6.422, 9.349, 14.976], [7.256, 7.232, 22.813], [3.755, 3.419, 21.285], [0.102, 3.601, 19.137], [9.089, 10.158, 18.57], [0.256, 1.979, 22.81], [9.003, 6.084, 22.388], [5.506, 2.306, 20.999], [8.707, 3.474, 16.827], [9.149, 4.954, 15.42], [5.505, 6.083, 22.389], [9.004, 2.307, 20.997], [0.253, 4.788, 22.756], [4.973, 4.121, 16.898], [3.373, 4.682, 15.499], [5.933, 8.589, 17.098], [2.004, 7.552, 20.995], [0.583, 9.509, 14.869], [7.254, 8.672, 21.285], [2.73, 0.113, 14.618], [2.041, 4.434, 14.023], [6.426, 2.29, 16.777], [10.134, 6.03, 11.925], [4.476, 9.109, 15.046], [7.959, 2.49, 11.456], [9.277, 8.678, 17.021], [9.704, 0.958, 15.139], [7.39, 0.442, 15.515], [7.002, 9.373, 13.103]]}, "structure_after_r2SCAN": {"cell_angstrom": [10.5, 10.5, 28.0], "elements": "O Si O O O O O O O O O O O Si Si Si O O Si Si O O O O Si Si O Si Si O Si O Si O O O O Si O Si Si O O O Si O O O O O Si O O O O O O O Si O Si O Si O O Si Si Si Si O O O Hf O O Hf Hf O O O O O O O O O O O O Hf O O O Hf O Hf O O O O O O Hf O Hf O O Hf Hf Hf O O Hf O O O Hf Hf O O O O Hf O Hf Hf O Hf O Hf O Hf O O Hf Hf O O O Hf O O O Hf Nd O Nd O O Nd O Nd O O", "tags": "0110011100010000110011011111000110010011100000101001011000011110001100111112112222211121222111121121222111221121222211221121212211222112221112121111111111", "positions_angstrom": [[9.02, 7.674, 6.068], [9.852, 7.492, 11.244], [4.38, 10.43, 10.72], [6.569, 7.898, 8.678], [5.704, 0.952, 7.72], [4.888, 6.37, 15.135], [7.233, 7.574, 15.24], [2.902, 1.746, 9.532], [7.184, 9.766, 6.13], [5.627, 4.313, 5.502], [6.888, 3.154, 7.387], [1.79, 5.487, 10.464], [9.786, 10.264, 6.028], [10.114, 6.482, 6.406], [3.222, 9.884, 6.348], [6.782, 3.162, 5.758], [2.35, 6.764, 15.805], [10.02, 3.55, 14.297], [4.653, 4.762, 6.768], [9.652, 3.538, 6.043], [5.678, 6.042, 10.379], [3.253, 7.853, 10.63], [3.261, 10.345, 7.9], [5.532, 2.325, 9.839], [6.164, 5.419, 11.808], [2.022, 7.03, 9.95], [1.881, 9.99, 10.227], [1.014, 3.372, 13.599], [9.175, 4.836, 8.665], [6.327, 1.685, 5.268], [5.993, 0.391, 6.196], [7.729, 9.844, 10.553], [3.122, 9.408, 11.153], [0.166, 2.249, 5.901], [3.303, 5.57, 6.343], [0.696, 3.536, 11.994], [5.41, 5.811, 7.734], [2.508, 6.942, 6.76], [3.845, 2.22, 11.97], [4.157, 1.541, 10.548], [7.862, 8.658, 9.406], [2.224, 7.022, 8.353], [3.272, 8.268, 6.268], [9.987, 6.098, 7.998], [8.67, 9.215, 6.559], [1.891, 0.118, 5.727], [8.598, 7.459, 10.21], [4.352, 3.371, 7.604], [8.881, 0.735, 12.557], [10.084, 5.055, 5.596], [0.534, 0.724, 6.43], [9.879, 4.275, 9.997], [1.067, 7.062, 6.049], [2.809, 9.53, 12.682], [7.486, 4.543, 11.633], [8.748, 9.251, 8.18], [8.274, 3.358, 5.187], [9.363, 3.619, 7.626], [5.638, 2.512, 8.193], [4.966, 4.518, 12.447], [8.28, 9.785, 12.161], [6.359, 6.627, 12.895], [0.438, 4.852, 11.118], [4.597, 10.316, 5.628], [0.81, 0.624, 8.06], [6.348, 6.304, 8.934], [4.878, 2.99, 13.012], [6.392, 6.364, 14.49], [2.168, 0.381, 8.95], [7.698, 5.417, 8.929], [9.467, 8.664, 12.273], [0.643, 7.786, 10.33], [7.693, 7.575, 17.39], [4.327, 3.018, 14.524], [1.316, 1.852, 14.034], [2.035, 0.944, 22.289], [2.064, 10.053, 18.559], [9.344, 6.087, 17.181], [3.784, 7.343, 22.721], [3.784, 10.15, 22.661], [7.283, 10.152, 22.669], [7.286, 2.094, 22.72], [3.785, 4.901, 22.666], [7.374, 0.791, 18.42], [10.131, 0.838, 17.294], [7.115, 3.592, 18.994], [9.025, 4.948, 20.713], [6.266, 2.186, 12.852], [9.034, 7.669, 20.905], [9.034, 0.947, 22.291], [5.533, 10.196, 20.708], [7.163, 6.007, 18.43], [0.338, 9.165, 19.087], [5.711, 10.115, 18.53], [2.218, 1.411, 18.133], [2.035, 6.195, 22.294], [4.938, 0.794, 17.245], [7.274, 5.048, 14.823], [9.024, 10.196, 20.707], [2.134, 4.058, 16.71], [7.283, 4.903, 22.675], [5.534, 4.947, 20.712], [5.536, 0.946, 22.293], [3.833, 3.719, 19.14], [5.32, 5.064, 18.577], [3.832, 9.207, 19.004], [3.784, 2.091, 22.719], [0.286, 3.532, 21.193], [0.489, 7.955, 15.886], [2.021, 3.293, 18.45], [2.032, 4.943, 20.711], [7.48, 8.785, 19.02], [3.787, 8.781, 21.19], [2.035, 2.417, 20.902], [5.535, 7.668, 20.908], [2.032, 10.192, 20.706], [3.89, 7.845, 16.492], [8.826, 4.562, 18.494], [0.282, 10.151, 22.659], [0.286, 7.343, 22.719], [2.26, 9.133, 16.75], [10.146, 6.656, 14.74], [0.285, 8.78, 21.189], [4.299, 6.61, 17.978], [7.285, 3.537, 21.196], [6.429, 9.52, 14.969], [7.286, 7.345, 22.722], [3.786, 3.532, 21.193], [0.137, 3.713, 19.051], [9.115, 10.235, 18.485], [0.286, 2.092, 22.718], [9.033, 6.197, 22.296], [5.537, 2.419, 20.907], [8.735, 3.553, 16.744], [9.18, 5.037, 15.345], [5.536, 6.196, 22.297], [9.035, 2.42, 20.905], [0.284, 4.901, 22.664], [5.069, 4.199, 16.813], [3.456, 4.736, 15.444], [5.964, 8.711, 17.006], [2.035, 7.666, 20.904], [0.49, 9.594, 14.832], [7.284, 8.786, 21.193], [2.609, 0.054, 14.591], [2.097, 4.472, 13.987], [6.523, 2.378, 16.831], [10.133, 6.035, 11.903], [4.492, 9.262, 14.986], [7.82, 2.407, 11.366], [9.269, 8.756, 16.948], [9.706, 1.1, 15.074], [7.424, 0.634, 15.441], [7.035, 9.424, 13.104]]}, "notes_on_the_results": {"known_limit": "Where our DFT code holds a lanthanide's 4f shell in the core, it uses pslibrary's PAW files with an added f projector. That projector was set by agreement with VASP, so a repeat in VASP isn't wholly independent. "}, "run_times": ["melt and quench of 2 cells with the learned potential PET-MAD, 64 runs (154 atoms): 2,499 to 5,071 s each on 4 vCPUs (AMD EPYC, Intel Xeon).", "r²SCAN relaxation in our DFT code, 127 runs (154 atoms): 107 to 627 s each on 16 vCPUs (AMD EPYC, Intel Xeon).", "HSE06 single point in our DFT code, 4 runs (154 atoms): 523 to 857 s each on 16 vCPUs (AMD EPYC, Intel Xeon)."]}